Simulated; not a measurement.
{"material": "amorphous SiO₂/largely crystalline HfO₂ with an oxide layer of 75% Be and 25% Sc", "family": "dipole layers between amorphous silica and largely crystalline hafnia", "design": {"dopant": "Sc", "codopant": "Be", "share": 75}, "added_cations_1e14_per_cm2": {"Be": 5.44, "Sc": 1.81}, "method": "Learned potentials made this structure. NEP89 quenched the two films, and PET-MAD relaxed them, and then, with every mass set to 25 u, melted the middle of the stack at 5000 K, held it at 3200 K for 4.5 ps, cooled it to 1400 K in 9 ps and then to 100 K, and relaxed it. r²SCAN at 500 eV (PAW, Γ point, dipole correction) then relaxed it for up to 12 steps, towards 0.12 eV/Å. Atoms tagged 0 stayed where the potentials put them, and those tagged 2 moved as one body. The undoped stacks' and crystalline oxides' values were calculated beforehand in the DFT code, with the same PAW files. A threshold shift is the vacuum step of a blank, which is the same stack with a layer of HfO₂, less this stack's.", "check_against_measurements": "This method missed its check: for six elements, differences between mean shifts were 0.32 V off, where 0.25 was allowed and predicting no change gives 0.44. That supports a large change's direction, and not its size. The other quantities are unchecked. No measured shift was compared for Be. Measured with Sc alone, in other stacks: −0.05 V for a whole film of its oxide, with fixed charge taken out (Adachi et al., ECS Transactions 11(4), 157, 2007).", "limits": "There is no silicon channel, gate metal or fixed charge, and the layer was put at the interface by hand. The potentials have no explicit long-range electrostatics. PET-MAD's energies favour large dipoles more than r²SCAN's do, so it probably exaggerates differences between layers. The slab's free faces can set its gap. The melt's height is fixed by an assumed volume for each oxide, which the added thickness mostly repeats.", "note": "This is one small glass. Its step scatters from glass to glass by 0.6 to 1.2 V, depending on the layer, so only the mean of many is a prediction. A state's shares are as the DFT code divides it among the atoms, and another division would give other shares.", "zero_of_the_shifts": "The blank only adds HfO₂ to HfO₂, which should shift nothing, yet its vacuum step lies 0.26 ± 0.05 V from that of the stack with no layer, for an unknown cause. So the zero of these shifts is unsure by about that much, and those from the blank were mostly more negative than the measured ones.", "threshold_shift_of_all_cells_V": {"mean": 0.051, "standard_error": 0.065, "cells": 128, "mean_from_the_stack_with_no_layer": 0.316}, "r2SCAN": {"vacuum_step_hafnia_less_silica_eV": -1.691, "slab_gap_eV": 4.561, "highest_filled_state_shares": {"Si": 0.0, "O": 0.95, "Hf": 0.05, "Be": 0.0, "Sc": 0.0}, "lowest_empty_state_shares": {"Si": 0.0, "O": 0.39, "Hf": 0.6, "Be": 0.0, "Sc": 0.01}, "threshold_shift_V": 0.273, "largest_force_left_eV_per_angstrom": 0.091, "dopants": {"Be": {"effective_coordination_number": 3.28, "oxygen_bond_angstrom": 1.581, "share_of_its_oxygens_on_Si": 0.32, "share_of_its_oxygens_on_Hf": 0.89}, "Sc": {"effective_coordination_number": 4.3, "oxygen_bond_angstrom": 2.044, "share_of_its_oxygens_on_Si": 0.6, "share_of_its_oxygens_on_Hf": 0.7}}, "Si_O_Si_bridges": 39, "oxygens_on_one_Si": 19, "O_O_bonds": 0}, "structure_from_the_learned_potentials": {"cell_angstrom": [10.5, 10.5, 28.0], "elements": "Si O O Si Si Si Si O O Si Si O Si O O O O O O Si O O Si O O O O Si O Si O Si O O O O O O Si O O O Si O Si O Si Si O Si O Si Si O O Si O O O O O O O Si O Si O O O O O O O O O Hf Hf Hf O O O Hf O Hf O Hf O Hf Hf Hf O O O Hf O O Hf Hf O O Hf Hf O O O Hf O O Hf O O Hf O O O O O Hf Hf O O Hf O O Hf O O Hf Hf O O O O O O O O O O O Hf O O O Be Be Be O O O O O Be O Sc O Sc Be O Be O", "tags": "00011000001101010111011001100101111101110100111110001101111001001010101012121222221222212211211211212121112211121121212211221222211121121121112211111111111111111", "positions_angstrom": [[0.76, 0.581, 5.967], [4.452, 4.374, 8.133], [8.65, 3.185, 6.856], [4.081, 4.628, 15.13], [9.055, 3.987, 10.532], [4.683, 7.5, 6.666], [5.706, 1.906, 6.059], [0.191, 9.733, 6.674], [2.17, 0.05, 5.314], [8.631, 1.666, 6.267], [6.094, 6.834, 10.573], [4.646, 6.365, 10.08], [9.533, 9.768, 7.816], [5.696, 4.539, 14.98], [4.379, 6.017, 6.054], [7.678, 3.185, 10.578], [1.183, 1.844, 6.892], [10.118, 9.987, 11.983], [6.514, 5.952, 11.84], [10.19, 10.06, 13.62], [5.341, 3.475, 5.795], [5.862, 10.206, 9.317], [7.795, 5.418, 12.687], [3.704, 10.429, 7.569], [3.813, 7.754, 8.022], [6.58, 0.083, 11.975], [10.347, 3.194, 11.155], [9.352, 4.511, 7.46], [2.787, 3.875, 6.156], [5.389, 9.315, 15.986], [4.206, 8.718, 5.676], [1.017, 3.838, 12.019], [10.272, 9.864, 9.268], [5.389, 2.499, 12.041], [8.166, 6.268, 13.981], [8.128, 9.214, 10.435], [7.197, 1.58, 5.517], [5.817, 8.328, 11.097], [3.249, 4.301, 9.191], [7.378, 3.871, 13.091], [8.646, 0.603, 7.509], [3.902, 3.818, 10.557], [1.56, 3.396, 7.104], [2.054, 3.38, 8.649], [3.354, 7.011, 9.374], [3.374, 5.811, 14.294], [1.219, 7.124, 11.337], [3.884, 2.318, 11.274], [2.4, 7.786, 10.416], [7.62, 7.162, 7.815], [9.89, 1.242, 5.274], [4.726, 0.668, 8.6], [6.601, 9.662, 10.66], [2.269, 2.779, 11.911], [8.622, 8.436, 7.812], [9.725, 9.188, 10.645], [7.142, 6.778, 9.328], [3.974, 1.34, 9.921], [9.258, 0.78, 14.154], [9.582, 4.357, 9.056], [0.354, 4.46, 6.824], [10.31, 7.649, 10.732], [4.675, 0.869, 5.34], [4.265, 4.461, 6.508], [1.273, 10.437, 13.966], [3.661, 10.243, 5.944], [2.446, 5.714, 9.093], [8.454, 5.859, 7.231], [1.284, 5.457, 11.785], [5.608, 1.663, 7.676], [6.687, 1.812, 14.633], [6.298, 7.531, 6.928], [10.245, 1.51, 19.081], [6.596, 1.58, 22.724], [7.794, 8.719, 18.599], [5.158, 1.579, 21.198], [8.54, 1.641, 15.806], [10.413, 5.075, 21.194], [6.27, 10.328, 20.911], [9.041, 5.074, 22.662], [3.744, 6.835, 20.719], [10.408, 1.579, 21.195], [1.77, 3.82, 17.777], [5.155, 8.581, 21.204], [3.742, 10.332, 20.716], [7.743, 10.328, 22.296], [9.002, 3.319, 20.711], [4.26, 6.863, 18.122], [7.746, 6.827, 22.296], [7.746, 3.324, 22.294], [10.301, 2.791, 16.055], [6.333, 6.55, 17.559], [3.784, 8.584, 22.676], [2.196, 1.832, 13.936], [4.016, 5.039, 16.749], [8.996, 6.829, 20.712], [0.96, 1.734, 17.433], [9.015, 10.302, 18.555], [1.344, 8.58, 22.723], [10.066, 4.99, 19.078], [2.493, 6.829, 22.301], [3.827, 10.378, 18.66], [6.279, 3.328, 20.903], [9.958, 0.333, 16.831], [6.875, 8.903, 15.591], [3.734, 3.312, 18.498], [1.029, 3.327, 20.903], [6.602, 5.075, 22.724], [0.706, 5.571, 17.529], [1.594, 7.903, 15.661], [3.416, 3.221, 14.702], [2.495, 3.327, 22.297], [5.329, 2.84, 17.278], [4.305, 8.18, 16.46], [1.022, 6.829, 20.91], [4.716, 8.556, 19.098], [1.02, 10.33, 20.91], [8.119, 6.808, 18.648], [2.491, 10.33, 22.3], [9.036, 8.579, 22.666], [7.801, 3.62, 15.896], [5.525, 0.827, 13.388], [3.786, 1.58, 22.672], [3.751, 3.326, 20.715], [6.378, 4.512, 17.04], [6.271, 6.83, 20.913], [1.349, 5.076, 22.723], [10.407, 8.58, 21.196], [5.162, 5.076, 21.199], [0.55, 5.274, 15.495], [7.644, 4.621, 18.632], [10.491, 8.739, 18.998], [8.992, 10.33, 20.709], [9.339, 6.705, 17.081], [5.093, 1.49, 19.144], [6.596, 8.578, 22.726], [2.043, 6.932, 18.148], [2.203, 9.612, 17.711], [1.344, 1.582, 22.725], [7.592, 1.122, 17.606], [1.599, 6.596, 14.317], [2.228, 1.172, 15.897], [3.79, 5.078, 22.668], [9.036, 1.574, 22.669], [0.194, 3.86, 15.04], [6.775, 3.163, 11.778], [8.838, 3.996, 19.292], [1.458, 7.77, 12.778], [5.222, 0.026, 17.124], [2.627, 1.58, 18.631], [8.969, 5.275, 11.564], [4.563, 9.996, 14.7], [1.333, 8.438, 18.281], [0.748, 3.464, 13.633], [8.435, 7.663, 15.319], [3.62, 1.093, 12.656], [2.503, 9.612, 15.624], [6.002, 1.385, 17.753], [9.722, 8.684, 14.331], [6.843, 3.478, 14.551], [4.756, 5.042, 19.079]]}, "structure_after_r2SCAN": {"cell_angstrom": [10.5, 10.5, 28.0], "elements": "Si O O Si Si Si Si O O Si Si O Si O O O O O O Si O O Si O O O O Si O Si O Si O O O O O O Si O O O Si O Si O Si Si O Si O Si Si O O Si O O O O O O O Si O Si O O O O O O O O O Hf Hf Hf O O O Hf O Hf O Hf O Hf Hf Hf O O O Hf O O Hf Hf O O Hf Hf O O O Hf O O Hf O O Hf O O O O O Hf Hf O O Hf O O Hf O O Hf Hf O O O O O O O O O O O Hf O O O Be Be Be O O O O O Be O Sc O Sc Be O Be O", "tags": "00011000001101010111011001100101111101110100111110001101111001001010101012121222221222212211211211212121112211121121212211221222211121121121112211111111111111111", "positions_angstrom": [[0.76, 0.581, 5.967], [4.452, 4.374, 8.133], [8.65, 3.185, 6.856], [4.148, 4.758, 15.03], [9.039, 4.009, 10.52], [4.683, 7.5, 6.666], [5.706, 1.906, 6.059], [0.191, 9.733, 6.674], [2.17, 0.05, 5.314], [8.631, 1.666, 6.267], [6.072, 6.862, 10.569], [4.607, 6.421, 10.111], [9.533, 9.768, 7.816], [5.76, 4.656, 14.892], [4.379, 6.017, 6.054], [7.662, 3.216, 10.55], [1.183, 1.844, 6.892], [10.112, 10.087, 11.932], [6.493, 5.945, 11.812], [10.205, 10.201, 13.558], [5.341, 3.475, 5.795], [5.829, 10.188, 9.321], [7.807, 5.477, 12.64], [3.704, 10.429, 7.569], [3.813, 7.754, 8.022], [6.569, 0.137, 11.96], [10.327, 3.229, 11.16], [9.352, 4.511, 7.46], [2.787, 3.875, 6.156], [5.411, 9.439, 15.877], [4.206, 8.718, 5.676], [1.005, 3.912, 11.976], [10.281, 9.896, 9.252], [5.4, 2.577, 12.018], [8.2, 6.369, 13.899], [8.115, 9.28, 10.408], [7.197, 1.58, 5.517], [5.844, 8.346, 11.141], [3.242, 4.316, 9.178], [7.433, 3.927, 13.058], [8.646, 0.603, 7.509], [3.909, 3.872, 10.547], [1.56, 3.396, 7.104], [2.054, 3.38, 8.649], [3.324, 7.031, 9.365], [3.458, 5.94, 14.174], [1.177, 7.201, 11.3], [3.888, 2.369, 11.247], [2.341, 7.836, 10.35], [7.62, 7.162, 7.815], [9.89, 1.242, 5.274], [4.726, 0.668, 8.6], [6.587, 9.688, 10.664], [2.259, 2.862, 11.858], [8.622, 8.436, 7.812], [9.707, 9.254, 10.624], [7.115, 6.799, 9.323], [3.984, 1.38, 9.902], [9.307, 0.959, 14.061], [9.582, 4.357, 9.056], [0.354, 4.46, 6.824], [10.252, 7.706, 10.73], [4.675, 0.869, 5.34], [4.265, 4.461, 6.508], [1.287, 10.562, 13.898], [3.661, 10.243, 5.944], [2.437, 5.724, 9.076], [8.454, 5.859, 7.231], [1.263, 5.538, 11.765], [5.608, 1.663, 7.676], [6.712, 1.91, 14.592], [6.298, 7.531, 6.928], [10.306, 1.651, 18.974], [6.684, 1.718, 22.603], [7.867, 8.843, 18.492], [5.245, 1.717, 21.077], [8.59, 1.771, 15.73], [10.501, 5.213, 21.073], [6.358, 10.466, 20.79], [9.128, 5.212, 22.541], [3.832, 6.973, 20.598], [10.496, 1.717, 21.074], [1.85, 3.974, 17.666], [5.243, 8.719, 21.083], [3.83, 10.47, 20.595], [7.831, 10.466, 22.175], [9.09, 3.457, 20.59], [4.333, 7.004, 18.035], [7.834, 6.965, 22.175], [7.834, 3.462, 22.173], [10.344, 2.937, 16.012], [6.422, 6.693, 17.444], [3.872, 8.722, 22.555], [2.214, 1.964, 13.879], [4.081, 5.185, 16.644], [9.084, 6.967, 20.59], [1.024, 1.875, 17.345], [9.078, 10.426, 18.441], [1.432, 8.718, 22.602], [10.154, 5.129, 18.957], [2.581, 6.967, 22.18], [3.893, 10.518, 18.547], [6.367, 3.466, 20.782], [10.031, 0.456, 16.733], [6.903, 9.087, 15.443], [3.8, 3.451, 18.383], [1.117, 3.465, 20.782], [6.689, 5.213, 22.603], [0.782, 5.728, 17.416], [1.658, 7.979, 15.585], [3.458, 3.354, 14.628], [2.583, 3.465, 22.176], [5.392, 2.969, 17.164], [4.369, 8.288, 16.376], [1.11, 6.967, 20.789], [4.795, 8.701, 18.988], [1.108, 10.468, 20.789], [8.203, 6.936, 18.542], [2.579, 10.468, 22.179], [9.124, 8.717, 22.545], [7.858, 3.736, 15.819], [5.538, 0.933, 13.353], [3.874, 1.718, 22.551], [3.839, 3.464, 20.594], [6.438, 4.654, 16.962], [6.359, 6.968, 20.792], [1.437, 5.214, 22.602], [10.495, 8.718, 21.075], [5.25, 5.214, 21.078], [0.61, 5.395, 15.398], [7.728, 4.746, 18.531], [10.565, 8.853, 18.884], [9.08, 10.468, 20.588], [9.401, 6.842, 16.963], [5.173, 1.614, 19.027], [6.684, 8.716, 22.605], [2.127, 7.066, 18.064], [2.263, 9.743, 17.622], [1.431, 1.72, 22.604], [7.642, 1.232, 17.512], [1.671, 6.687, 14.227], [2.283, 1.29, 15.821], [3.877, 5.216, 22.547], [9.124, 1.712, 22.548], [0.214, 3.99, 14.981], [6.781, 3.236, 11.759], [8.936, 4.126, 19.17], [1.435, 7.88, 12.722], [5.265, 0.16, 17.001], [2.701, 1.726, 18.526], [8.967, 5.33, 11.509], [4.533, 10.103, 14.616], [1.402, 8.555, 18.16], [0.761, 3.553, 13.591], [8.44, 7.784, 15.23], [3.621, 1.194, 12.61], [2.512, 9.731, 15.532], [6.054, 1.512, 17.628], [9.722, 8.852, 14.301], [6.883, 3.562, 14.506], [4.868, 5.166, 18.953]]}, "run_times": ["melt and quench of 2 cells with the learned potential PET-MAD, 64 runs (161 atoms): 1,920 to 4,810 s each on 4 vCPUs (AMD EPYC, Intel Xeon).", "r²SCAN relaxation, 128 runs (161 atoms): 111 to 1,269 s each on 16 vCPUs (AMD EPYC, Intel Xeon).", "HSE06 single point, 4 runs (161 atoms): 605 to 812 s each on 16 vCPUs (AMD EPYC, Intel Xeon)."]}